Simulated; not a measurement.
{"formula": "MgCdGe2P4", "space_group": "I-4", "property": "dielectric response", "method": {"name": "r²SCAN perturbation theory, at 0 K", "program": "dft", "known_error": "In our tests against measurements, in r²SCAN, electronic permittivities of main-group and closed-shell compounds were typically 4% too high (65 crystals), and static ones under 20 were 4% off (85, mostly measured at room temperature)."}, "notes": ["The indices and the reflectance, at normal incidence, hold well below the gap and above the vibrations, and the polarisability is by Clausius and Mossotti's relation. A single permittivity is a mean over directions, and the single index and the reflectance follow from the mean electronic permittivity. The principal indices are listed lowest first, and the birefringence is their spread.", "Tensors have x along a and y in the plane of a and b, and a Born tensor is that of the atom at its site's listed position, with a row for each direction of the field. An element's sites are numbered in the structure's order.", "The listed frequencies are harmonic, at Γ and transverse, with each degenerate set given once. Stability away from Γ wasn't calculated.", "The static permittivity is for a cell that keeps its shape, so it leaves out any part from a piezoelectric strain.", "The remaining notes are on the crystal's structure and ground state.", "The gap in r²SCAN is typically 20 to 30% too narrow, by our tests."], "caution": "Some of these results are doubtful; see the notes after them.", "structure": {"cell": {"a": 5.76, "c": 10.725}, "sites": [["Mg", "2a", 0, 0, 0], ["Cd", "2c", 0, 0.5, 0.25], ["Ge", "2b", 0, 0, 0.5], ["Ge", "2d", 0, 0.5, 0.75], ["P", "8g", 0.218, 0.2529, 0.6233]], "relaxed_in": "r²SCAN", "starting_structure": "a calculated one from the Open Quantum Materials Database"}, "values": {"static_permittivity": 11.8, "electronic_permittivity": 9.5, "ionic_permittivity": 2.27, "refractive_index": 3.08, "principal_refractive_indices": [3.067, 3.067, 3.111], "birefringence": 0.043, "reflectance_below_the_gap": 0.26, "electronic_polarisability_Å3_per_formula_unit": 31.4, "static_permittivity_tensor": [[11.7, 0, 0], [0, 11.7, 0], [0, 0, 11.8]], "electronic_permittivity_tensor": [[9.41, 0, 0], [0, 9.41, 0], [0, 0, 9.68]], "born_charges_e": [{"site": "Mg", "mean": 1.93, "tensor": [[2.07, 0.17, 0], [-0.17, 2.07, 0], [0, 0, 1.64]]}, {"site": "Cd", "mean": 1.93, "tensor": [[2.1, -0.11, 0], [0.11, 2.1, 0], [0, 0, 1.58]]}, {"site": "Ge1", "mean": 2.31, "tensor": [[2.14, -0.26, 0], [0.26, 2.14, 0], [0, 0, 2.64]]}, {"site": "Ge2", "mean": 2.26, "tensor": [[2.28, 0.57, 0], [-0.57, 2.28, 0], [0, 0, 2.21]]}, {"site": "P", "mean": -2.11, "tensor": [[-2.06, -0.06, 0.12], [0.13, -2.24, -0.11], [-0.02, 0, -2.02]]}], "infrared_active_frequencies_cm-1": [83, 88, 140, 146, 215, 241, 315, 315, 366, 375, 382, 384], "permittivity_that_each_adds": [0.07, 0.0, 0.02, 0.01, 0.16, 0.05, 0.25, 0.48, 0.47, 0.58, 0.16, 0.0], "other_optical_frequencies_cm-1": [289, 314, 348], "highest_polar_longitudinal_frequency_cm-1": 404}, "ground_state": {"method": "r²SCAN", "program": "dft", "energy_above_hull_meV_per_atom": 0, "magnetic_order": "none"}, "notes_on_the_results": {"notes": ["The k-mesh may be coarse for the vibrations. It wasn't refined further, since a small error in their forces would change the static permittivity by under 4%.", "Of the 2.27 that the ions add to the mean permittivity, 0.58 comes from the vibration at 375 cm⁻¹ (kinetic energy 67% P, 17% Mg and 16% Ge), 0.48 from that at 315 cm⁻¹ (60% P, 23% Mg and 15% Ge) and 0.47 from that at 366 cm⁻¹ (69% P, 20% Ge and 11% Mg). The lowest vibration that adds 0.1 or more is at 215 cm⁻¹ (33% Ge, 30% P, 22% Mg and 15% Cd), and adds 0.16. The polar vibrations' mean frequency, weighted by what each adds and taken over inverse squares, is 320 cm⁻¹. That leaves out those under 146 cm⁻¹, which together add only 0.10.", "The lowest optical vibration's kinetic energy is 48% Cd, 24% P, 18% Ge and 10% Mg, and the highest one's 79% P and 17% Mg."]}, "run_times": {"this_property": ["r²SCAN DFPT Γ-point phonons, permittivity and Born charges with their ground state (8 atoms, 5×5×5 k-mesh, 5×5×5 k-mesh for the density and further k-points of its own for the field's response): 35 s on 16 vCPUs (AMD EPYC)."]}}